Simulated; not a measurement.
{"formula": "ZrOF2", "space_group": "Pca2_1", "property": "electric field gradients and quadrupole couplings", "method": {"name": "r²SCAN+rVV10", "program": "dft", "known_error": "In our tests on 74 crystals, 83 quadrupole couplings of various elements lay typically 10% from the measured ones, and within 25% four times in five, though small ones can be far off."}, "notes": ["The gradients are for atoms at rest. Vzz is the tensor's principal value of largest size. A coupling is the size of eQVzz/h, for the isotope's tabulated quadrupole moment Q (Stone, IAEA, INDC(NDS)-0833, 2021). A site's number counts its element's sites in the structure's order.", "The remaining notes are on the crystal's structure and ground state.", "The gap of a halide in r²SCAN+rVV10 is typically 25 to 35% too narrow, by our tests."], "caution": "Some of these results are doubtful; see the notes after them.", "values": {"sites": {"Zr": {"Vzz_1e21_V_per_m2": -3.68, "asymmetry": 0.04, "isotope": "91Zr", "quadrupole_coupling_size_MHz": 15.7, "highest_NQR_line_MHz": 4.7}, "O": {"Vzz_1e21_V_per_m2": -3.44, "asymmetry": 0.25, "Vzz_axis": "at 83° to its shortest bond (to Zr)", "isotope": "17O", "quadrupole_coupling_size_MHz": 2.13, "highest_NQR_line_MHz": 0.631}, "F1": {"Vzz_1e21_V_per_m2": -5.22, "asymmetry": 0.85}, "F2": {"Vzz_1e21_V_per_m2": 7.65, "asymmetry": 0.64}}}, "structure": {"cell": {"a": 5.267, "b": 7.444, "c": 4.997}, "sites": [["Zr", "4a", 0.0247, 0.1815, 0], ["O", "4a", 0.1449, 0.0388, 0.3427], ["F", "4a", 0.1831, 0.3361, 0.6978], ["F", "4a", 0.2063, 0.7037, 0.7941]], "relaxed_in": "r²SCAN+rVV10", "starting_structure": "a calculated one from the Open Quantum Materials Database"}, "ground_state": {"method": "r²SCAN+rVV10", "program": "dft", "energy_above_hull_meV_per_atom": 52, "magnetic_order": "none"}, "notes_on_the_results": {"notes": ["By Löwdin's projections, O's p orbital along the axis of Vzz holds 1.73 electrons, and the two across it 1.64 each on average. These counts move charge from anions to cations, so they compare only between sites with like neighbours, and to about 0.03 electron. In our tests an imbalance of under 0.2 electron followed the gradient poorly.", "Where the asymmetry is near 1, Vzz's sign and axis say little."]}, "run_times": {"this_property": ["r²SCAN+rVV10 single point with electric field gradients (16 atoms, 200 k-points): 31 s on 4 vCPUs (AMD EPYC).", "r²SCAN+rVV10 single point (16 atoms, 200 k-points): 34 s on 4 vCPUs (AMD EPYC).", "Together these used 4.3 vCPU-minutes."]}}